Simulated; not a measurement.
{"fragment": "CH3C(CH3)NCH", "formula": "C4H7N", "face": "NiSi(111)", "about": "Part of a network of reactions for the thermal atomic layer deposition of NiSi on itself. The slab was cut from the crystal at rev-vdW-DF2's lattice (a = 5.156, b = 3.364, c = 5.600 Å), and is 8.2 Å thick, with its lowest 57% of atoms held and Ni and Si outermost. In rev-vdW-DF2 it had the lowest surface energy, by only 1 to 3%, of 39 endings of 9 low-index faces that aren't polar, each in its smallest cell, at chemical potentials midway between those of the film's equilibria with its two neighbouring solids. In rev-vdW-DF2's tests of this slab with Cl, CO and an adatom, a finer k-mesh than the energies' moved an energy of adsorption by up to 0.01 eV (0.8%), a wider cell (where the site was the same) by 0.009 eV (0.7%), and more held layers by 0.03 eV (2.3%), where the percentages are of those energies' mean size.", "method": "Plane-wave PAW DFT. rev-vdW-DF2 made the structures and vibrations, from starts that learned potentials proposed, and r²SCAN+rVV10, optB88-vdW and RPBE are single points on those structures. optB88-vdW is close kin to rev-vdW-DF2, so their agreement shows little, and RPBE has no dispersion, so it binds large fragments too weakly. A star marks what is adsorbed. Each fragment is alone in its cell on a clean face, where a film that grows is crowded and rough. Energies are electronic, with no zero-point energy unless they say so. The slab is Ni42Si48, with its lowest 51 atoms held, in a cell of 1.16 nm² by 25 Å, with a dipole correction. Its k-mesh is 2×2 shifted for structures and 3×3 shifted for energies, which are extrapolated from a Gaussian smearing of 0.2 eV. Each energy had a search for lower electronic states. rev-vdW-DF2's also tested for a magnet, and the other methods have spin only where it found one. Free molecules and solids were relaxed in rev-vdW-DF2 too, in cells and meshes of their own, and each method has one cutoff for them and the slab. Atoms count as bonded within 1.22 times the sum of their covalent radii plus 0.1 Å, and hollows of different stacking aren't told apart. Wavenumbers are with the slab held still, so by the reduced mass the stretch of a bond to one of its atoms is too low, by up to about half where that atom is much the lighter.", "search": "The learned potential PET-MAD relaxed 112 starts, which were made by docking it at random sites. It then tried 96 changes to the lowest. Another learned potential relaxed 144 more starts. DFT relaxed 3 of the proposed structures.", "known_errors": ["Against 9 binding energies of H, O and small molecules on Ru, Rh and Ir, derived from measurements, the mean absolute error was 0.33 eV (29% of the mean size) in rev-vdW-DF2, 0.49 (43%) in r²SCAN+rVV10, 0.33 (29%) in optB88-vdW and 0.29 (25%) in RPBE. In rev-vdW-DF2, all of them were too strong. RPBE's error is mostly that of NH₃ and two alkanes, which it binds too weakly or not at all. In rev-vdW-DF2, 7 differences between them of over 0.2 eV (0.61 on average) were 25% off, and 100% had the right sign. So rev-vdW-DF2 missed our pass mark (0.2 eV and 25%, with differences under 50% off and 85% right in sign). Trends between faces are barely tested. No measured case had a halogen, a precursor or a large ligand, or was on Mo or a compound.", "A random 75 early fragments were searched again, about three times as hard and from another seed. In rev-vdW-DF2 that found a state over 0.1 eV lower (3% of a mean formation energy) in 6 of them, by at most 0.8 eV. The larger ones among them had had about 50 to 65 starts on PET-MAD, where later ones have 112."], "formation_energy_eV": {"reaction": "4 CH4(g) + NH3(g) → CH3C(CH3)NCH* + 6 H2(g)", "rev-vdW-DF2": 2.9, "r²SCAN+rVV10": 3.22, "optB88-vdW": 2.85, "RPBE": 4.4, "range": "1.55 eV, 46% of their mean size (0.37 eV without RPBE)", "signs": "agree"}, "in_rev-vdW-DF2": {"bonded": "C to 2 Si; N to 1 Si", "bonds_to_the_slab_Å": {"C1–Si(s)": [1.95, 1.98], "N3–Si(s)": [1.93]}, "own_bonds_Å": {"C1–N3": 1.46, "N3–C4": 1.3, "C4–C5": 1.5, "C4–C9": 1.49}, "bader_charge_e": -1.34, "bader_charges_e": {"C1": -0.84, "N3": -1.38, "C4": 0.61, "C5": 0.01, "C9": 0.01}, "work_function_eV": {"clean": 4.92, "with_it": 3.61}, "largest_move_of_a_slab_atom_Å": 0.22, "poses_and_their_eV_above_it_on_the_structures_mesh": [["C to 2 Si; N to 1 Si", 0.0], ["C to 1 Ni and 1 Si; N to 1 Si; C to 1 Si", 0.16]], "structure_Å": "C1 0.00 0.00 1.06; H2 -0.58 -0.37 1.92; N3 1.06 0.93 1.45; C4 1.16 1.43 2.65; C5 0.18 1.08 3.74; H6 0.24 0.00 3.98; H7 0.40 1.65 4.65; H8 -0.85 1.29 3.42; C9 2.25 2.39 2.99; H10 2.82 2.01 3.86; H11 1.82 3.36 3.29; H12 2.95 2.56 2.15; Si(s) -1.07 0.84 -0.33; Si(s) 0.73 -1.33 -0.20; Si(s) 2.13 1.37 -0.09"}, "run_times": ["a search for a fragment's poses with the learned potential PET-MAD (102 atoms): 865 s on 16 vCPUs (AMD EPYC).", "relaxations with a learned potential, and not DFT (102 atoms): 29 s on one shared H100.", "rev-vdW-DF2 relaxation of a slab, 4 runs (90 to 102 atoms): 40 to 410 s each on 16 vCPUs (AMD EPYC).", "rev-vdW-DF2 single point on a slab, with a search for lower electronic states, 3 runs (90 to 102 atoms): 27 to 485 s each on 16 vCPUs (AMD EPYC).", "r²SCAN+rVV10 single point on a slab, with a search for lower electronic states, 2 runs (90 to 102 atoms): 126 to 156 s each on 16 vCPUs (AMD EPYC).", "optB88-vdW single point on a slab, with a search for lower electronic states, 2 runs (90 to 102 atoms): 44 to 68 s each on 16 vCPUs (AMD EPYC).", "RPBE single point on a slab, with a search for lower electronic states, 2 runs (90 to 102 atoms): 29 to 66 s each on 16 vCPUs (AMD EPYC).", "rev-vdW-DF2 force constants of an adsorbate by finite differences in the DFT code, 2 runs (102 atoms): 689 to 1,073 s each on 16 vCPUs (AMD EPYC)."]}